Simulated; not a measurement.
{"layers_of": "Ni", "formula": "Ni", "series": "Only the coverage changes.", "face": "Ni(111)", "about": "Part of a network of reactions for the thermal atomic layer deposition of Ni on itself. The slab was cut from the crystal at rev-vdW-DF2's lattice (a = 3.497 Å), and is 6.1 Å thick, with its lowest 50% of atoms held. It's a magnet in rev-vdW-DF2, with up to 0.7 μB on an atom, and the learned potentials that proposed its structures take no spin. In rev-vdW-DF2's tests of this slab with Cl, CO and an adatom, a finer k-mesh than the energies' moved an energy of adsorption by up to 0.01 eV (0.8%), a wider cell (where the site was the same) by 0.007 eV (0.4%), and more held layers by 0.01 eV (0.6%), where the percentages are of those energies' mean size. r²SCAN+rVV10 makes the clean slab a stronger magnet than rev-vdW-DF2 does (0.81 μB an atom against 0.65), and can stand apart on it: counted from CH₄ and H₂, it puts a C atom 0.48 eV higher, against at most 0.13 on the pure metals without spin.", "method": "Plane-wave PAW DFT in our DFT code. rev-vdW-DF2 made the structures and vibrations, from starts that learned potentials proposed, and r²SCAN+rVV10, optB88-vdW and RPBE are single points on those structures. optB88-vdW is close kin to rev-vdW-DF2, so their agreement shows little. RPBE has no dispersion, so it binds large fragments too weakly, to the slab and to each other. A star marks what is adsorbed. Energies are electronic, with no zero-point energy unless they say so. PET-MAD ran with D3 dispersion. The slab is Ni64, with its lowest 32 atoms held, in a cell of 0.85 nm² by 20 Å, with a dipole correction. Its k-mesh is 2×2 shifted for structures and 3×3 shifted for energies, which are extrapolated from a Gaussian smearing of 0.2 eV. Each energy had a search for lower electronic states. rev-vdW-DF2's also tested for a magnet, and the other methods have spin only where it found one. Each layer is the lowest that was found with every copy whole and touching the slab, and with no atom of the slab over about 1.8 Å from its site. It has to repeat with the cell, so an order that doesn't fit is missed. Copies may not come within bonding distance, of about 1.25 single bonds, except by metal, Si or B atoms, or as bare P. Nothing here tests a layer against breaking up, or against a compound of the film.", "known_errors": ["Against 9 binding energies of H, O and small molecules on Ru, Rh and Ir, derived from measurements, the mean absolute error was 0.33 eV (29% of the mean size) in rev-vdW-DF2, 0.49 (43%) in r²SCAN+rVV10, 0.33 (29%) in optB88-vdW and 0.29 (25%) in RPBE. In rev-vdW-DF2, all of them were too strong. RPBE's error is mostly that of NH₃ and two alkanes, which it binds too weakly or not at all. In rev-vdW-DF2, 7 differences between them of over 0.2 eV (0.61 on average) were 25% off, and 100% had the right sign. So rev-vdW-DF2 missed our pass mark (0.2 eV and 25%, with differences under 50% off and 85% right in sign). Trends between faces are barely tested. No measured case had a halogen, a precursor or a large ligand, or was on Mo or a compound.", "Against the 7 densest layers seen in vacuum on Ru and Rh, the mean absolute error was 0.10 of a layer (17% of the mean size) in rev-vdW-DF2, 0.14 (23%) in r²SCAN+rVV10, 0.10 (17%) in optB88-vdW and 0.08 (14%) in RPBE. Ours end where one more molecule binds by under 30 kT, partly at assumed temperatures, and Cl's and Br's were 56% and 31% too dense in rev-vdW-DF2, though slow sticking may limit the measured ones. Against 2 measured falls of binding with coverage on Ru, the mean absolute error was 0.18 eV (41% of the mean size) in rev-vdW-DF2, 0.15 (34%) in r²SCAN+rVV10, 0.18 (40%) in optB88-vdW and 0.07 (16%) in RPBE. So rev-vdW-DF2 met our pass mark (20% in the layers, and 0.2 eV and 50% in the falls). No measured case was of a large ligand, or on Mo or a compound.", "For 42 random fragments and faces, a search twice as long from another seed differed by 0.010 eV a copy on average over 216 counts (4% of their mean change with coverage), and 0.24 at worst, where no atom of the slab had moved by over 0.8 Å. Where one had, it was 0.037 eV a copy on average over 69 counts (11% of their mean change with coverage), and 0.23 at worst.", "In 54 random cases with no spin in the narrower cells, VASP's r²SCAN+rVV10 gave the changes in a copy's mean energy with coverage within 0.011 eV of this program's on average (2.4% of their mean size), and 0.05 eV at worst."], "search": "At each count the learned potential PET-MAD began 64 to 80 relaxations, of ordered and random arrangements and of changes to the lowest. Another learned potential also ranked the lowest, with short anneals. DFT relaxed up to 4 of each count, and a lower one may exist.", "reaction": "Ni(solid) → Ni*", "how_to_read": "A further copy's energy is the mean for those added since the row before. Structures have z from the clean slab's highest atom. Only the last listed copy vibrates, with everything else still, and it needn't be a typical one.", "clean_face_in_rev-vdW-DF2": {"sides_Å": [[9.89, 0.0], [-4.95, 8.57]], "repeats_of_its_smallest_cell": 16, "work_function_eV": 5.33, "highest_atoms_Å": "Ni 1.24 0.71 -2.00; Ni 0.00 2.85 -2.00; Ni -1.23 5.00 -2.00; Ni -2.47 7.14 -2.00; Ni 3.71 0.71 -2.00; Ni 2.48 2.85 -2.00; Ni 1.24 4.99 -2.00; Ni 0.00 7.14 -2.00; Ni 6.18 0.71 -2.00; Ni 4.95 2.85 -2.00; Ni 3.71 4.99 -2.00; Ni 2.48 7.14 -2.00; Ni 8.66 0.71 -2.00; Ni 7.42 2.85 -2.00; Ni 6.18 4.99 -2.00; Ni 4.95 7.14 -2.00; Ni 0.00 0.00 0.00; Ni -1.23 2.14 0.00; Ni -2.47 4.28 0.00; Ni -3.71 6.42 0.00; Ni 2.47 0.00 0.00; Ni 1.24 2.14 0.00; Ni 0.00 4.28 0.00; Ni -1.23 6.42 0.00; Ni 4.95 0.00 0.00; Ni 3.71 2.14 0.00; Ni 2.47 4.28 0.00; Ni 1.24 6.42 0.00; Ni 7.42 0.00 0.00; Ni 6.18 2.14 0.00; Ni 4.95 4.28 0.00; Ni 3.71 6.42 0.00"}, "layers": [{"copies": 1, "per_nm²": 1.2, "each_further_copy_eV": {"rev-vdW-DF2": 1.17, "r²SCAN+rVV10": 1.26, "optB88-vdW": 1.11, "RPBE": 1.05, "range": "0.21 eV, 18% of their mean size (0.15 eV without RPBE)", "signs": "agree"}, "in_rev-vdW-DF2": {"copies_by_their_bonds": {"Ni to 3 Ni": 1}, "bonds_to_the_slab_Å": {"Ni–Ni": "2.29"}, "mean_bader_charge_e": 0.08, "work_function_eV": 4.88, "moment_of_the_cell_μB": {"clean": 41.45, "with_it": 42.29}, "largest_move_of_a_slab_atom_Å": 0.04, "the_last_copy's_wavenumbers_cm-1": "104 105 220", "structure_Å": "Ni -1.24 3.57 1.77"}}, {"copies": 4, "per_nm²": 4.7, "each_further_copy_eV": {"rev-vdW-DF2": 0.58, "r²SCAN+rVV10": 0.61, "optB88-vdW": 0.56, "RPBE": 0.54, "range": "0.07 eV, 12% of their mean size (0.05 eV without RPBE)", "signs": "agree"}, "mean_of_all_copies_eV": {"rev-vdW-DF2": 0.73, "r²SCAN+rVV10": 0.77, "optB88-vdW": 0.69, "RPBE": 0.66}, "in_rev-vdW-DF2": {"copies_by_their_bonds": {"Ni to 3 Ni": 4}, "bonds_to_the_slab_Å": {"Ni–Ni": "2.33 to 2.40"}, "to_the_nearest_other_copy_Å": "2.39", "contacts_of_bonding_length_between_copies": {"Ni–Ni": 5}, "mean_bader_charge_e": 0.03, "work_function_eV": 4.71, "moment_of_the_cell_μB": {"clean": 41.45, "with_it": 44.55}, "largest_move_of_a_slab_atom_Å": 0.06, "the_last_copy's_wavenumbers_cm-1": "155 166 185", "structure_Å": "Ni -1.23 3.65 1.85; Ni -0.04 5.73 1.88; Ni -1.23 7.81 1.87; Ni -2.42 5.74 1.87"}}, {"copies": 6, "per_nm²": 7.1, "each_further_copy_eV": {"rev-vdW-DF2": 0.29, "r²SCAN+rVV10": 0.24, "optB88-vdW": 0.27, "RPBE": 0.25, "range": "0.05 eV, 19% of their mean size (0.05 eV without RPBE)", "signs": "agree"}, "mean_of_all_copies_eV": {"rev-vdW-DF2": 0.58, "r²SCAN+rVV10": 0.6, "optB88-vdW": 0.55, "RPBE": 0.53}, "in_rev-vdW-DF2": {"copies_by_their_bonds": {"Ni to 3 Ni": 6}, "bonds_to_the_slab_Å": {"Ni–Ni": "2.34 to 2.41"}, "to_the_nearest_other_copy_Å": "2.39 to 2.40", "contacts_of_bonding_length_between_copies": {"Ni–Ni": 9}, "mean_bader_charge_e": 0.01, "work_function_eV": 4.65, "moment_of_the_cell_μB": {"clean": 41.45, "with_it": 46.01}, "largest_move_of_a_slab_atom_Å": 0.05, "the_last_copy's_wavenumbers_cm-1": "161 183 195", "structure_Å": "Ni -2.44 5.73 1.91; Ni -3.63 7.80 1.88; Ni 1.16 7.80 1.88; Ni -1.24 7.81 1.91; Ni -1.24 3.66 1.88; Ni -0.03 5.72 1.91"}}, {"copies": 8, "per_nm²": 9.4, "each_further_copy_eV": {"rev-vdW-DF2": -0.08, "r²SCAN+rVV10": -0.11, "optB88-vdW": -0.08, "RPBE": -0.07, "range": "0.04 eV, of values near zero (0.03 eV without RPBE)", "signs": "agree"}, "mean_of_all_copies_eV": {"rev-vdW-DF2": 0.42, "r²SCAN+rVV10": 0.42, "optB88-vdW": 0.4, "RPBE": 0.38}, "in_rev-vdW-DF2": {"copies_by_their_bonds": {"Ni to 3 Ni": 8}, "bonds_to_the_slab_Å": {"Ni–Ni": "2.40 to 2.41"}, "to_the_nearest_other_copy_Å": "2.40", "contacts_of_bonding_length_between_copies": {"Ni–Ni": 16}, "mean_bader_charge_e": 0.0, "work_function_eV": 4.89, "moment_of_the_cell_μB": {"clean": 41.45, "with_it": 46.8}, "largest_move_of_a_slab_atom_Å": 0.08, "the_last_copy's_wavenumbers_cm-1": "161 172 183", "structure_Å": "Ni 2.51 5.73 1.93; Ni 3.68 7.82 1.94; Ni 6.15 3.54 1.94; Ni 1.28 7.87 1.93; Ni 4.99 1.44 1.93; Ni 7.39 1.40 1.94; Ni 3.75 3.58 1.93; Ni 4.91 5.68 1.94"}}, {"copies": 10, "per_nm²": 11.8, "each_further_copy_eV": {"rev-vdW-DF2": 0.07, "r²SCAN+rVV10": 0.07, "optB88-vdW": 0.05, "RPBE": 0.07, "range": "0.02 eV, of values near zero (0.02 eV without RPBE)", "signs": "agree"}, "mean_of_all_copies_eV": {"rev-vdW-DF2": 0.35, "r²SCAN+rVV10": 0.35, "optB88-vdW": 0.33, "RPBE": 0.32}, "in_rev-vdW-DF2": {"copies_by_their_bonds": {"Ni to 3 Ni": 10}, "bonds_to_the_slab_Å": {"Ni–Ni": "2.39 to 2.47"}, "to_the_nearest_other_copy_Å": "2.39 to 2.47", "contacts_of_bonding_length_between_copies": {"Ni–Ni": 21}, "mean_bader_charge_e": -0.01, "work_function_eV": 4.9, "moment_of_the_cell_μB": {"clean": 41.45, "with_it": 48.27}, "largest_move_of_a_slab_atom_Å": 0.07, "the_last_copy's_wavenumbers_cm-1": "169 173 183", "structure_Å": "Ni 2.52 5.73 1.95; Ni 3.72 7.80 1.95; Ni 6.15 3.59 1.95; Ni 1.25 7.84 1.94; Ni 3.72 -0.72 1.94; Ni 4.96 1.42 1.94; Ni 3.76 3.59 1.95; Ni 4.95 5.71 2.00; Ni -2.51 5.73 1.95; Ni -3.70 7.80 1.95"}}, {"copies": 12, "per_nm²": 14.2, "each_further_copy_eV": {"rev-vdW-DF2": -0.35, "r²SCAN+rVV10": -0.37, "optB88-vdW": -0.33, "RPBE": -0.31, "range": "0.06 eV, 18% of their mean size (0.04 eV without RPBE)", "signs": "agree"}, "mean_of_all_copies_eV": {"rev-vdW-DF2": 0.23, "r²SCAN+rVV10": 0.23, "optB88-vdW": 0.22, "RPBE": 0.21}, "in_rev-vdW-DF2": {"copies_by_their_bonds": {"Ni to 3 Ni": 12}, "bonds_to_the_slab_Å": {"Ni–Ni": "2.39 to 2.47"}, "to_the_nearest_other_copy_Å": "2.41 to 2.44", "contacts_of_bonding_length_between_copies": {"Ni–Ni": 29}, "mean_bader_charge_e": -0.02, "work_function_eV": 5.06, "moment_of_the_cell_μB": {"clean": 41.45, "with_it": 49.28}, "largest_move_of_a_slab_atom_Å": 0.08, "the_last_copy's_wavenumbers_cm-1": "169 172 184", "structure_Å": "Ni 2.48 5.70 1.98; Ni -1.22 7.86 1.98; Ni 1.25 3.56 1.98; Ni 3.73 7.85 1.98; Ni 4.94 1.41 1.98; Ni 3.66 3.53 1.96; Ni -3.69 7.91 1.96; Ni 7.42 1.35 1.96; Ni 2.48 1.42 2.00; Ni 0.01 1.42 1.98; Ni 1.26 7.84 2.00; Ni 0.07 5.74 1.96"}}, {"copies": 14, "per_nm²": 16.5, "each_further_copy_eV": {"rev-vdW-DF2": -0.42, "r²SCAN+rVV10": -0.51, "optB88-vdW": -0.41, "RPBE": -0.38, "range": "0.13 eV, 30% of their mean size (0.10 eV without RPBE)", "signs": "agree"}, "mean_of_all_copies_eV": {"rev-vdW-DF2": 0.14, "r²SCAN+rVV10": 0.12, "optB88-vdW": 0.13, "RPBE": 0.13}, "in_rev-vdW-DF2": {"copies_by_their_bonds": {"Ni to 3 Ni": 14}, "bonds_to_the_slab_Å": {"Ni–Ni": "2.39 to 2.48"}, "to_the_nearest_other_copy_Å": "2.42 to 2.46", "contacts_of_bonding_length_between_copies": {"Ni–Ni": 37}, "mean_bader_charge_e": -0.02, "work_function_eV": 5.16, "moment_of_the_cell_μB": {"clean": 41.45, "with_it": 50.33}, "largest_move_of_a_slab_atom_Å": 0.09, "the_last_copy's_wavenumbers_cm-1": "172 188 197", "structure_Å": "Ni -1.23 3.55 1.99; Ni 6.18 3.55 2.01; Ni 0.02 1.42 2.01; Ni 3.73 7.85 2.01; Ni 4.96 1.43 1.99; Ni -2.53 5.66 1.98; Ni 1.26 3.55 1.99; Ni -3.71 7.84 1.99; Ni 3.72 3.56 2.01; Ni 2.48 1.43 1.99; Ni 4.94 5.70 2.01; Ni 2.50 5.70 1.99; Ni 1.31 7.88 1.97; Ni 7.44 1.43 2.01"}}, {"copies": 16, "per_nm²": 18.9, "each_further_copy_eV": {"rev-vdW-DF2": -0.91, "r²SCAN+rVV10": -1.06, "optB88-vdW": -0.86, "RPBE": -0.86, "range": "0.20 eV, 22% of their mean size (0.20 eV without RPBE)", "signs": "agree"}, "mean_of_all_copies_eV": {"rev-vdW-DF2": 0.01, "r²SCAN+rVV10": -0.02, "optB88-vdW": 0.01, "RPBE": 0.0}, "in_rev-vdW-DF2": {"copies_by_their_bonds": {"Ni to 3 Ni": 16}, "bonds_to_the_slab_Å": {"Ni–Ni": "2.46"}, "to_the_nearest_other_copy_Å": "2.47", "contacts_of_bonding_length_between_copies": {"Ni–Ni": 48}, "mean_bader_charge_e": -0.02, "work_function_eV": 5.32, "moment_of_the_cell_μB": {"clean": 41.45, "with_it": 51.37}, "largest_move_of_a_slab_atom_Å": 0.03, "the_last_copy's_wavenumbers_cm-1": "172 188 189", "structure_Å": "Ni -3.69 7.84 2.03; Ni 6.20 3.56 2.03; Ni 2.49 5.70 2.03; Ni -2.46 5.70 2.03; Ni 3.73 3.56 2.03; Ni 1.25 7.84 2.03; Ni 0.02 1.42 2.03; Ni -1.22 3.56 2.03; Ni 2.49 1.42 2.03; Ni 7.43 1.42 2.03; Ni 0.02 5.70 2.03; Ni 4.96 1.42 2.03; Ni -1.22 7.84 2.03; Ni 1.25 3.56 2.03; Ni 4.96 5.70 2.03; Ni 3.73 7.84 2.03"}}], "denser_layers": "With 17 copies PET-MAD's relaxations left no such layer: a copy rose out of contact with the slab (32 starts). DFT didn't try that count. So the last row is where the search ended, and a real layer may saturate before or after it.", "unevenness": "In rev-vdW-DF2 these counts lie above patches of a thinner and a denser layer: 4 (2.88 eV a cell), 6 (3.45 eV a cell), 8 (3.27 eV a cell), 10 (3.40 eV a cell), 12 (2.69 eV a cell), 14 (1.83 eV a cell). Either the copies gather into islands, or the cell or the search missed a lower arrangement.", "whether_the_methods_agree_on_further_copies": {"margin_eV": 0.05, "on_each_member's_sign": {"agree": 8, "disagree": 0}, "on_each_pair's_order": {"agree": 28, "disagree": 0}}, "run_times": ["a search for a fragment's layers with the learned potential PET-MAD (84 atoms): 1,317 s on 16 vCPUs (Intel Xeon).", "anneals by molecular dynamics, and relaxations with a learned potential, and not DFT, 8 runs (65 to 80 atoms): 58 to 131 s each on one shared H100.", "relaxations with a learned potential, and not DFT, 8 runs (65 to 80 atoms): 1 s each on one shared H100.", "rev-vdW-DF2 relaxation of a slab in our DFT code, 31 runs (64 to 80 atoms): 78 to 333 s each on 16 vCPUs (AMD EPYC, Intel Xeon).", "rev-vdW-DF2 single point on a slab in our DFT code, with a search for lower electronic states, 10 runs (64 to 80 atoms): 79 to 351 s each on 16 vCPUs (AMD EPYC, Intel Xeon).", "r²SCAN+rVV10 single point on a slab in our DFT code, with a search for lower electronic states, 9 runs (64 to 80 atoms): 303 to 1,124 s each on 16 vCPUs (AMD EPYC, Intel Xeon).", "optB88-vdW single point on a slab in our DFT code, with a search for lower electronic states, 9 runs (64 to 80 atoms): 140 to 333 s each on 16 vCPUs (AMD EPYC, Intel Xeon).", "RPBE single point on a slab in our DFT code, with a search for lower electronic states, 9 runs (64 to 80 atoms): 121 to 399 s each on 16 vCPUs (AMD EPYC, Intel Xeon).", "rev-vdW-DF2 force constants of an adsorbate by finite differences in our DFT code, 8 runs (65 to 80 atoms): 108 to 291 s each on 16 vCPUs (AMD EPYC, Intel Xeon)."]}